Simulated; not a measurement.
{"formula": "C6H3OP", "space_group": "Pnma", "property": "relaxed structure and formation energy", "method": {"name": "r²SCAN+rVV10", "program": "dft", "known_error": "On molecular and organic crystals with hydrogen in our tests, none with a Hubbard U, it put 14 formation energies 0.1 eV per atom below their measured enthalpies, and made volumes 5% too small, on average. Its competing phases and elements may have used any of our builds. Put on one zero, their energies agreed within 0.13 meV per atom in nine of ten, but about one magnetic run in fifty ended in another state."}, "notes": ["The hull is built from a list of measured and predicted phases of these elements, in the same method. Most of those were relaxed by a learned potential and then loosely by DFT, which in a few left the potential's cell as it was.", "The formation energy leaves out zero-point energy, which matters with so much hydrogen.", "The cohesive energy is relative to free atoms, and not to free molecules.", "An organic compound can lie far above the hull and still keep, since its bonds change only over high barriers.", "The groups are judged by their atoms' distances, and leave out bonds to metals.", "A label such as C1 counts that element's sites, in the structure's order.", "The formation energy is relative to graphite, H₂ molecules, black P (measured enthalpies usually start from red P or else from white P, which lies higher) and O₂ molecules.", "Our list of phases has no other structure of this formula, so none was compared.", "In a crystal of molecules, the gap in r²SCAN+rVV10 was typically 35 to 45% narrower than by G₀W₀ in our tests."], "structure": {"cell": {"a": 6.759, "b": 9.63, "c": 9.12}, "sites": [["C", "4c", 0.1338, 0.25, 0.4749], ["C", "4c", 0.3086, 0.25, 0.5016], ["C", "8d", 0.11, 0.1078, 0.859], ["C", "8d", 0.1605, 0.0114, 0.783], ["H", "4c", -0.0216, 0.25, 0.4496], ["H", "8d", 0.2082, 0.5748, 0.7169], ["P", "4c", 0.0621, 0.25, 0.9698], ["O", "4c", 0.1815, 0.25, 0.1071]], "relaxed_in": "r²SCAN+rVV10", "before_relaxation": {"source": "a measured one from the Crystallography Open Database", "space_group": "Pnma", "cell": {"a": 6.865, "b": 9.782, "c": 9.328}, "sites": [["C", "4c", 0.1595, 0.25, 0.4759], ["C", "4c", 0.3285, 0.25, 0.5018], ["C", "8d", 0.1203, 0.109, 0.8552], ["C", "8d", 0.1613, 0.0144, 0.7806], ["H", "4c", 0.024, 0.25, 0.4552], ["H", "8d", 0.194, 0.561, 0.7212], ["P", "4c", 0.0795, 0.25, 0.9657], ["O", "4c", 0.2023, 0.25, 0.0964]]}}, "values": {"formation_energy_eV_per_atom": 0.427, "energy_above_hull_meV_per_atom": 800, "cohesive_energy_eV_per_atom": 5.0, "band_gap_eV": 3.81, "gap_is_direct": true, "least_direct_gap_eV": 3.81, "density_g_per_cm3": 1.37, "volume_Å3_per_atom": 13.49, "magnetic_order": "none", "covalent_groups_of_non_metals_per_formula_unit": {"C6H3OP": 1}, "dimensions_of_bonding": 0, "is_polar": false, "nearest_neighbours_Å": {"C–H": 1.08, "C–C": 1.21, "P–O": 1.49}, "neighbours": {"C1 and C4": "1 H at 1.08 Å and 1 C at 1.21 Å", "C2 and C3": "1 C at 1.21 Å and 1 P at 1.73 Å (C–C–P 174 to 177°)", "H1 and H2": "1 C at 1.08 Å", "P": "1 O at 1.49 Å and 3 C at 1.73 Å", "O": "1 P at 1.49 Å"}, "lowest_mixture_of_other_formulas": [{"formula": "C4H12P2O3", "space_group": "C2/c", "share_of_atoms": 0.463, "formation_energy_eV_per_atom": -0.635, "structure_is_from": "OQMD"}, {"formula": "C", "share_of_atoms": 0.457}, {"formula": "HPO3", "space_group": "Pbcm", "share_of_atoms": 0.041, "formation_energy_eV_per_atom": -1.918, "structure_is_from": "our own calculations"}, {"formula": "P", "share_of_atoms": 0.039}], "energy_above_that_mixture_meV_per_atom": 800}, "measured": ["Measured at 100 K: a = 6.865 Å, b = 9.782 Å and c = 9.328 Å (Kallamadi et al., Acta Crystallographica E, 2007; COD 2216447). The relaxed volume is 5.2% smaller. In the measured cell, the relaxed fractional coordinates put every atom but H within 0.18 Å of its measured place, and every H within 0.32 Å. A measured place of H is often rough, above all where it was found with X-rays, which hardly see H and put it too near the atom that it is bonded to.", "Measured: volume 14.24 Å³/atom (100 K, diffraction)."], "notes_on_the_results": {"notes": ["DFT reaches this structure both by itself and after a learned potential has taken the relaxation's first steps. No distortion of lower symmetry was looked for, except any that an order of spins or orbitals brings, so the crystal may be unstable against one.", "Its volume ends 5% smaller than in the measured structure from which it began. The calculation leaves out thermal and zero-point expansion.", "The strongest bonds, judged by their lengths, form separate C₆H₃PO groups, and the shortest contact between those is H–O at 2.07 Å. Between atoms other than H it is C–O at 3.15 Å.", "The relaxed crystal is itself among the listed phases, and the Materials Project or the COD lists a sample in its space group.", "No moments survive from a start with parallel spins.", "The band gap is direct, at Γ."]}, "run_times": {"relaxation_and_ground_state": ["The learned potential PET-MAD, first guess at the structure, which DFT may not use (44 atoms): 17 s on 4 vCPUs (AMD EPYC).", "r²SCAN+rVV10 single point, 2 runs (44 atoms, 16 k-points, spin-polarised): 10 to 14 s each on 16 vCPUs (AMD EPYC).", "r²SCAN+rVV10 relaxation, 3 runs (44 atoms): from 11 s (12 k-points, 7 steps) to 26 s (16 k-points, 11 steps) on 16 vCPUs (AMD EPYC), summing to 48 s.", "r²SCAN+rVV10 single point with band energies, 2 runs (44 atoms, 16 k-points): 8 s (bands at 9 k-points) and 15 s (bands at 39 k-points) on 16 vCPUs.", "Together these used 26 vCPU-minutes."]}}